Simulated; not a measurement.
{"material": "amorphous B₇₆N₂₄ at 2.865 g/cm³", "family": "covalent amorphous films", "design": {"base": "B", "second": "N", "second_percent": 24, "third": null, "third_percent": 0, "fourth": null, "fourth_percent": 0, "packing": 97}, "nominal_atomic_percent": {"B": 76.0, "N": 24.0}, "method": "One cell of this glass, which learned potentials quenched from the melt and DFT then relaxed. One cell's values scatter about the glass's. Springs hindered gas molecules from forming while it was hot, and where there is Si they also hinder any O from bonding to C or H. The density is an input. So fast a quench leaves far more dangling bonds than a real film has, and the composition may really crystallise or unmix. VASP then calculated the cells in r²SCAN+rVV10 at one k-point, without spin. A cell counts as relaxed if no force is over 0.15 eV/Å. A learned potential proposes how the ions follow a strain or a field, and directions in which it slides are pinned. That can leave one cell's modulus a fifth too high. The moduli are Voigt's averages, an upper bound. Neighbours are counted within 0.4 Å of the sum of their covalent radii but not across four-membered rings, and their means are over the atoms other than hydrogen. The mean bond length averages each kind of bond's median, and leaves out bonds to hydrogen. The formation energy is from the elements' crystals and molecules, whose runs had their own cutoff and k-meshes, with no correction. The electrons' responses are plain r²SCAN's. The spectrum is of independent electrons on a finer mesh, with the empty bands raised by HSE06's shift. The index is at 633 nm, from ε∞ in a finite field, with that spectrum's dispersion. A defect's absorption can pull a cell's index below √ε∞.", "check_against_measurements": {"summary": "Against measurements on deposited films, at their measured densities, this method's mean error, and its root-mean-square error in a change, were: Young's modulus 15% high and 31% (9 cases, and 4 with no value); index 31% high and 76% (10 cases, and 7 with no value); dielectric constant κ 4% low and 23% (13 cases, and 1 with no value). Over amorphous materials of all sorts, they were 1% high and 2% for 50 bond lengths, and 1% high and 13% for 53 coordination numbers. The index did no better than predicting no change. No formation energy or thermal conductivity was compared.", "properties": {"Young's modulus": {"bar": "missed, with an error in a change of 31%, against a bar of 22% and 143% for predicting no change", "least_change_taken_as_resolved": "37%"}, "dielectric constant κ": {"bar": "missed, with an error in a change of 23%, against a bar of 15% and 40% for predicting no change", "least_change_taken_as_resolved": "27%"}, "mean bond length": {"bar": "missed, with an error in a change of 2.7% among films, against a bar of 2% and 22% for predicting no change", "least_change_taken_as_resolved": "4%"}, "mean coordination number": {"bar": "missed, with an error in a change of 13% (15% among films), against a bar of 10% and 69% for predicting no change", "least_change_taken_as_resolved": "17%"}}, "failed": {"refractive index": "an error in a change of 76%, against a bar of 3.5% and 18% for predicting no change"}}, "atoms_in_the_cell": {"B": 76, "N": 24}, "density_g_per_cm3": 2.865, "youngs_modulus_gpa": 476.55, "mean_coordination": 4.98, "mean_bond_length_angstrom": 1.683, "formation_energy_ev_per_atom": -0.274, "pressure_gpa": 8.839, "bulk_modulus_gpa": 261.38, "shear_modulus_gpa": 199.205, "hse06_gap_between_levels_at_gamma_ev": 0.458, "failures": ["It gave no response to a field. Its ε∞ was very uneven or far too large, as a level in the gap can make it, and is left out."], "structure_from_the_learned_potential": {"cubic_cell_side_angstrom": 8.755, "positions_angstrom": {"B": [[5.805, 6.64, 4.863], [4.398, 7.475, 5.688], [0.06, 4.817, 0.103], [2.377, 6.133, 2.287], [6.809, 0.129, 7.051], [5.529, 2.438, 2.534], [4.139, 3.977, 1.007], [7.091, 2.908, 4.532], [0.722, 6.111, 7.991], [2.464, 6.334, 8.227], [5.77, 4.962, 4.573], [2.823, 7.067, 0.992], [0.636, 6.034, 2.604], [5.681, 0.679, 4.366], [3.238, 0.592, 3.61], [7.443, 1.432, 8.256], [1.322, 3.888, 0.82], [4.488, 7.311, 3.985], [5.345, 0.458, 7.787], [3.587, 6.045, 3.338], [2.216, 1.736, 5.575], [5.478, 5.074, 0.462], [1.406, 3.13, 6.28], [7.813, 1.4, 6.495], [4.722, 1.959, 5.136], [0.901, 8.431, 3.429], [8.369, 3.574, 6.509], [4.414, 4.57, 3.583], [2.794, 5.067, 0.904], [3.059, 2.666, 3.166], [8.692, 6.802, 3.967], [0.761, 5.576, 5.478], [7.913, 4.92, 7.382], [4.595, 7.838, 8.323], [1.275, 0.402, 5.167], [7.126, 4.529, 2.682], [2.899, 4.738, 4.386], [7.833, 8.292, 3.382], [3.919, 0.035, 6.941], [6.371, 7.7, 8.229], [8.602, 0.921, 4.248], [7.11, 0.111, 5.283], [2.673, 1.9, 0.724], [0.056, 4.555, 1.8], [5.159, 1.744, 0.128], [8.191, 2.814, 2.317], [5.35, 6.269, 7.891], [7.156, 7.278, 1.084], [8.627, 7.225, 5.801], [1.63, 4.611, 2.344], [3.773, 6.779, 7.214], [1.287, 7.525, 0.089], [3.132, 5.03, 6.22], [4.975, 5.791, 6.253], [5.28, 5.997, 3.291], [3.554, 2.767, 7.346], [1.009, 2.298, 0.329], [1.21, 0.877, 2.304], [6.382, 3.659, 0.591], [2.902, 7.091, 4.671], [5.352, 0.33, 6.004], [6.085, 3.246, 6.963], [5.513, 6.788, 0.881], [4.753, 0.093, 1.94], [6.245, 4.932, 7.526], [8.714, 6.512, 0.906], [7.865, 0.76, 1.058], [1.835, 4.754, 8.245], [6.314, 5.875, 1.953], [0.842, 3.238, 4.342], [1.043, 8.587, 7.557], [7.289, 7.294, 4.691], [1.296, 7.435, 1.776], [0.39, 2.067, 7.483], [4.416, 4.266, 5.409], [1.867, 1.177, 8.03]], "N": [[2.579, 1.447, 2.262], [4.697, 3.013, 6.263], [2.228, 5.825, 5.284], [3.356, 1.841, 4.468], [7.204, 2.727, 6.033], [6.748, 3.182, 1.962], [5.853, 2.092, 3.999], [8.735, 6.078, 6.704], [7.456, 8.498, 1.97], [6.974, 4.315, 4.136], [4.221, 7.738, 1.025], [2.23, 8.352, 4.205], [2.018, 3.74, 3.544], [4.282, 3.433, 2.555], [3.863, 2.657, 0.105], [0.228, 1.65, 1.496], [8.429, 2.398, 3.825], [0.831, 8.237, 6.232], [4.637, 8.679, 3.42], [2.947, 1.343, 6.951], [5.256, 1.308, 1.554], [6.39, 2.602, 8.338], [0.502, 4.109, 5.429], [2.474, 3.948, 7.093]]}}, "structure_relaxed_by_dft": {"cubic_cell_side_angstrom": 8.755, "positions_angstrom": {"B": [[5.795, 6.641, 4.895], [4.406, 7.462, 5.692], [0.079, 4.852, 0.094], [2.373, 6.132, 2.278], [6.857, 0.097, 7.037], [5.505, 2.428, 2.54], [4.135, 3.937, 1.031], [7.073, 2.899, 4.53], [0.753, 6.194, 8.005], [2.492, 6.36, 8.201], [5.761, 4.948, 4.587], [2.85, 7.069, 1.004], [0.622, 6.027, 2.62], [5.671, 0.687, 4.354], [3.238, 0.57, 3.642], [7.443, 1.441, 8.252], [1.367, 3.898, 0.796], [4.473, 7.297, 3.997], [5.34, 0.463, 7.746], [3.579, 6.053, 3.323], [2.188, 1.705, 5.608], [5.486, 5.107, 0.451], [1.402, 3.109, 6.311], [7.784, 1.41, 6.547], [4.702, 1.951, 5.119], [0.914, 8.428, 3.413], [8.298, 3.633, 6.463], [4.401, 4.567, 3.584], [2.817, 5.1, 0.889], [3.03, 2.648, 3.175], [8.694, 6.732, 3.999], [0.806, 5.586, 5.486], [7.911, 4.938, 7.428], [4.628, 7.837, 8.31], [1.238, 0.429, 5.152], [7.119, 4.491, 2.696], [2.895, 4.71, 4.393], [7.797, 8.341, 3.411], [3.919, 8.702, 6.924], [6.406, 7.693, 8.212], [8.661, 0.917, 4.151], [7.14, 0.135, 5.128], [2.66, 1.944, 0.763], [0.047, 4.595, 1.773], [5.157, 1.716, 0.118], [8.165, 2.821, 2.314], [5.353, 6.287, 7.87], [7.159, 7.297, 1.113], [8.649, 7.134, 5.751], [1.625, 4.612, 2.339], [3.777, 6.823, 7.227], [1.385, 7.613, 0.09], [3.128, 4.993, 6.213], [4.989, 5.733, 6.236], [5.294, 5.996, 3.298], [3.546, 2.718, 7.344], [0.978, 2.281, 0.311], [1.166, 0.915, 2.32], [6.373, 3.655, 0.61], [2.91, 7.101, 4.687], [5.335, 0.313, 5.99], [6.046, 3.262, 6.961], [5.537, 6.813, 0.891], [4.755, 0.095, 1.943], [6.2, 4.92, 7.424], [8.677, 6.447, 0.957], [7.83, 0.788, 1.069], [1.86, 4.777, 8.232], [6.337, 5.833, 1.922], [0.78, 3.288, 4.298], [0.924, 8.59, 7.493], [7.29, 7.289, 4.71], [1.254, 7.449, 1.802], [0.402, 2.008, 7.49], [4.392, 4.225, 5.419], [1.867, 1.098, 8.08]], "N": [[2.554, 1.465, 2.247], [4.671, 2.961, 6.266], [2.271, 5.815, 5.294], [3.333, 1.831, 4.469], [7.19, 2.724, 6.028], [6.723, 3.17, 1.973], [5.816, 2.116, 4.008], [8.754, 6.073, 6.752], [7.442, 8.512, 1.969], [6.982, 4.318, 4.156], [4.254, 7.739, 1.027], [2.237, 8.338, 4.18], [1.997, 3.744, 3.552], [4.257, 3.421, 2.558], [3.85, 2.658, 0.115], [0.196, 1.698, 1.511], [8.415, 2.415, 3.804], [0.801, 8.206, 6.188], [4.621, 8.677, 3.417], [2.939, 1.258, 6.991], [5.242, 1.307, 1.554], [6.384, 2.605, 8.346], [0.5, 4.099, 5.434], [2.468, 3.94, 7.092]]}}, "run_times": ["melt and quenches on learned NEPs in LAMMPS, and an anneal on PET-MAD-S 1.6, 6 runs (100 atoms): 6,436 to 6,781 s each on 4 vCPUs (AMD EPYC).", "r²SCAN+rVV10 relaxation in VASP, 6 runs (100 atoms): 349 to 625 s each on 16 vCPUs (AMD EPYC, Intel Xeon).", "r²SCAN response to a field in VASP, 4 runs (100 atoms): 774 to 1,038 s each on 16 vCPUs (AMD EPYC).", "r²SCAN+rVV10 force constants in VASP, with no result: 182 s on 16 vCPUs (Intel Xeon).", "r²SCAN+rVV10 elastic constants in VASP, 6 runs (100 atoms): 401 to 1,115 s each on 16 vCPUs (AMD EPYC, Intel Xeon).", "HSE06 levels in VASP, 4 runs (100 atoms): 42 to 68 s each on 16 vCPUs (AMD EPYC, Intel Xeon).", "r²SCAN optical spectrum in VASP, 4 runs (100 atoms): 222 to 319 s each on 16 vCPUs (AMD EPYC).", "r²SCAN+rVV10 force constants in VASP, 3 runs (100 atoms): 353 to 683 s each on 16 vCPUs (AMD EPYC, Intel Xeon)."]}